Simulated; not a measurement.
{"formula": "CoIrBi6", "space_group": "C2/m", "property": "Mössbauer parameters", "of": {"nucleus": "193Ir"}, "method": {"name": "r²SCAN+rVV10", "program": "dft", "known_error": "These runs use's own PAW data, which differ from the ground state's."}, "notes": ["Spin–orbit coupling is left out, which can move the gradients at and beside Ir and Bi. In our tests it moved some heavy elements' by next to nothing, and Bi's in Bi₂Se₃ by over half.", "The remaining notes are on the crystal's structure and ground state.", "r²SCAN puts the magnetic metals Cr, Fe and Co too low in energy beside many of their compounds, so one that has been made can seem unstable, most of all where that element is among its competing phases."], "caution": "The crystal's structure or ground state is in some doubt; see the notes after the results.", "structure": {"cell": {"a": 13.457, "b": 9.558, "c": 9.553, "beta": 134.74}, "sites": [["Co", "4e", 0.25, 0.25, 0], ["Ir", "4f", 0.25, 0.25, 0.5], ["Bi", "4i", 0.1555, 0, 0.3166], ["Bi", "4i", 0.1615, 0, 0.9897], ["Bi", "8j", 0.0062, 0.3332, 0.665], ["Bi", "8j", 0.1668, 0.3411, 0.1614]], "relaxed_in": "r²SCAN+rVV10", "starting_structure": "a calculated one from the Alexandria database"}, "values": {"sites": {"Ir": {"isomer_shift_mm_per_s": -0.57, "quadrupole_splitting_mm_per_s": -0.39, "Vzz_1e21_V_per_m2": -2.48, "asymmetry": 0.31, "Vzz_axis": "at 21° to its shortest bond (to Bi)"}}}, "ground_state": {"method": "r²SCAN+rVV10", "program": "dft", "energy_above_hull_meV_per_atom": 65, "magnetic_order": "none"}, "notes_on_the_results": {"notes": ["The parameters are for atoms at rest. Velocities are for the γ ray of 73 keV. The splitting has the sign of eQVzz, for the ground level's tabulated quadrupole moment Q of +751 mb (Stone, IAEA, INDC(NDS)-0833, 2021).", "By Löwdin's projections in the DFT code, Ir's d orbitals hold 8.20 electrons, and dxy + dx²−y² − (dxz + dyz)/2 − dz² is −0.02, with z along the axis of Vzz. These counts move charge from anions to cations, so they compare only between sites with like neighbours, and to about 0.03 electron. A positive imbalance makes Vzz more positive, but uneven p orbitals, which aren't counted, often outweigh it.", "The isomer shift is against Ir metal, from the density at the nucleus by a straight line that is fitted to the measured shifts of 7 sites. So few sites make the known error itself unsure, and five of them are complex ions, which we calculated in salts of our own choice.", "The remaining notes are on the crystal's structure and ground state.", "The ground state's bands, in r²SCAN+rVV10, touch or overlap only slightly, and that functional can close a real gap."]}, "run_times": {"this_property": ["r²SCAN+rVV10 single point with electric field gradients (16 atoms, 500 k-points): 4.2 min on 16 vCPUs (Intel Xeon).", "r²SCAN+rVV10 single point with electric field gradients on a coarser k-mesh as a check (16 atoms, 6×6×6 k-mesh): 2.6 min on 4 vCPUs (Intel Xeon).", "r²SCAN+rVV10 single point (16 atoms, 6×6×6 k-mesh): 51 s on 16 vCPUs (Intel Xeon).", "Together these used 91 vCPU-minutes."]}}